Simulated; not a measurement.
{"reaction": "YCp2(NCO) → YCp2 + NCO", "what": "Loss of NCO from bis(cyclopentadienyl)(isocyanato)yttrium as a radical, in the gas", "ligands": {"Cp": "cyclopentadienyl", "NCO": "isocyanato"}, "about": "Each species is calculated as one uncharged molecule in vacuum, in its lowest form found, whatever its form in a real solid, liquid or vapour. Molecules are chosen to fill series, and some have never been made.", "series": ["Loss of NCO from MCp2(NCO) as a radical, in the gas", "Loss of X from YCp2X as a radical, in the gas", "Loss of NCO from Y(NCO)Z2 as a radical, in the gas"], "method": {"program": "The DFT code, in Gaussian basis sets, with all electrons and scalar relativity (X2C).", "structures": "Shapes, conformers and spins were searched with the learned potential OrbMol-v2. The lowest few of each spin were then relaxed in PBE0-D3(BJ), which also gave the harmonic vibrations. That used x2c-TZVPPall on C and H, and the energies' basis on other atoms.", "energies": "Single points on those structures, each with a search for lower electronic states, in x2c-TZVPPall (quadruple zeta from K on) with added diffuse functions, and with no counterpoise correction. Open shells are unrestricted, and so is a singlet where that lowers it. Each species has the spin that is lowest in ωB97M-V, which is the main method. ωB97M(2) is a double hybrid. Its second-order term can fail badly for a partly filled d shell, above all in the first row.", "CCSD(T)": "On restricted Hartree–Fock orbitals, in x2c-TZVPPall, plus MP2's change on going to x2c-QZVPPall with added diffuse functions. Hf to Hg instead have cc-pwCVTZ-PP and cc-pwCVQZ-PP, with core potentials. The valence is correlated, with any shells just under it, and the rest is frozen. It isn't extrapolated to a complete basis.", "thermal_terms": "An ideal gas at 1 bar, of rigid rotors with PBE0-D3(BJ)'s unscaled harmonic vibrations. The entropy of modes under about 100 cm⁻¹ is damped by Grimme's formula. Only one conformer counts, so entropies and free energies of floppy molecules are rough. All the methods share these terms, and the spin–orbit shift.", "charges_and_bond_orders": "Intrinsic charges and spin populations come from the DFT code's own form of intrinsic atomic orbitals, and bond orders are Wiberg–Mayer indices in similar orbitals.", "spin_orbit_coupling": "Its shift is that of self-consistent two-component PBE0, in a triple-zeta basis with spin–orbit core potentials on heavy atoms. A light degenerate radical has its first-order lowering instead, and a free F, Cl or Br atom has its hydride's shift plus that lowering (an atom's from the DFT code's built-in PBE atom)."}, "check_against_measurements": "This reaction counts as unchecked, as the check had too few cases like it. On 30 measured transition metals' bond enthalpies (nearly all to F, Cl or methyl, and none of them to Zr or Hf), ωB97M-V is off by a mean of 18 kJ/mol (4.8%), and passes the marks that were set beforehand.", "check_of_the_search": "Of 139 random reactions that were searched again, with 2.5 times the effort and other random starts, 0 of 263 species and 2 of 32 saddles came out over 4 kJ/mol lower. The largest fall in a barrier was 41 kJ/mol (13%). The reaction enthalpies moved by a mean of 0.1 kJ/mol (0.04%). That leaves out 1 whose repeat hadn't ended.", "doubts": ["Some of these results are doubtful; see the notes after them."], "products_less_reactants": {"enthalpy_at_298_K_kJ_per_mol": {"ωB97M-V": 536.0, "PBE0-D3(BJ)": 523.4, "r²SCAN-D4": 518.5, "ωB97M(2)": 530.4, "CCSD(T)": 533.7}, "agreement": "The 5 values agree on its sign. They span 18 kJ/mol, or 3% of ωB97M-V's.", "its_parts_kJ_per_mol": {"ωB97M-V electronic energy": 544.5, "spin–orbit shift": -0.5, "PBE0-D3(BJ) zero-point energy": -8.2, "heating to 298 K": 0.3}, "PBE0-D3(BJ)_entropy_at_298_K_J_per_mol_K": 155, "ωB97M-V_Gibbs_energy_at_1_bar_kJ_per_mol": {"298 K": 490, "500 K": 456, "700 K": 423}, "D3(BJ)_dispersion's_part_of_PBE0's_value_kJ_per_mol": 10.4}, "the_broken_bond_in_PBE0-D3(BJ)": {"ligand": "NCO", "distances_Å": {"Y–N": 2.186}, "bond_order": 0.69, "relaxed_force_constant_N_per_m": 198, "ligand's_intrinsic_charge_e": -0.54, "ligand's_Bader_charge_e": -0.8, "electronic_energy_to_part_the_unrelaxed_fragments_kJ_per_mol": 534, "their_relaxation_afterwards_kJ_per_mol": {"the rest": -1, "the ligand": -2}}, "ceilings_on_the_rate": {"method": "A rough ceiling, as no path was searched: the equilibrium constant, times the rate at which the two products would rejoin if every collision of hard spheres 5 Å across did so, and at most kT/h. A barrier to rejoining, a change of spin or the need to line up makes the real rate lower, perhaps by powers of ten. It's the forward rate alone, in the high-pressure limit, so a small molecule at a reactor's pressure can be far slower, and a surface far faster. The rates aren't checked against measurements, and an error of 10 kJ/mol changes one 8-fold at 300 °C. The methods share their entropies, whose error can be tenfold too, and isn't in the spread.", "200 °C": {"log10_of_the_rate_per_s": {"ωB97M-V": -41.1, "PBE0-D3(BJ)": -39.7, "r²SCAN-D4": -39.1, "ωB97M(2)": -40.4, "CCSD(T)": -40.8}, "spread_across_methods_in_powers_of_ten": 1.9, "in_ωB97M-V": {"set_by": "the products' parting", "ΔH_kJ_per_mol": 535, "log10_of_the_prefactor_of_exp(−ΔH/RT)_per_s": 18.0}}, "300 °C": {"log10_of_the_rate_per_s": {"ωB97M-V": -30.7, "PBE0-D3(BJ)": -29.6, "r²SCAN-D4": -29.1, "ωB97M(2)": -30.2, "CCSD(T)": -30.5}, "spread_across_methods_in_powers_of_ten": 1.6, "in_ωB97M-V": {"set_by": "the products' parting", "ΔH_kJ_per_mol": 534, "log10_of_the_prefactor_of_exp(−ΔH/RT)_per_s": 17.9}}, "400 °C": {"log10_of_the_rate_per_s": {"ωB97M-V": -23.4, "PBE0-D3(BJ)": -22.5, "r²SCAN-D4": -22.1, "ωB97M(2)": -23.0, "CCSD(T)": -23.3}, "spread_across_methods_in_powers_of_ten": 1.4, "in_ωB97M-V": {"set_by": "the products' parting", "ΔH_kJ_per_mol": 533, "log10_of_the_prefactor_of_exp(−ΔH/RT)_per_s": 17.9}}}, "species": [{"species": "YCp2(NCO)", "name": "bis(cyclopentadienyl)(isocyanato)yttrium", "formula": "C11H10NOY", "spin": "singlet", "starts_relaxed": {"by the learned potential": 32, "by DFT, until clearly higher": 2}, "in_PBE0-D3(BJ)": {"bonds_to_the_centre": [{"ligand": "Cp", "count": 2, "binds": "by 5 of its 5 possible donor atoms", "distances_Å": {"Y–C": [2.615, 2.616, 2.618, 2.619, 2.627]}, "sum_of_those_bonds'_orders": 1.05, "ligand's_intrinsic_charge_e": -0.39}, {"ligand": "NCO", "count": 1, "distances_Å": {"Y–N": 2.186}, "bond_order": 0.69, "relaxed_force_constant_N_per_m": 198, "ligand's_intrinsic_charge_e": -0.54}], "angles_degrees": {"Cp–Y–Cp": [133], "Cp–Y–N": [113, 114]}, "centre's_charge_e": {"intrinsic": 1.32, "Bader": 2.03}, "dipole_moment_D": 4.67, "highest_filled_level_eV": -6.73, "orbital_gap_eV": 5.07, "zero_point_energy_kJ_per_mol": 473.9, "entropy_at_298_K_J_per_mol_K": 502, "strongest_harmonic_infrared_bands_[cm⁻¹,km/mol]": [[348, 100], [800, 340], [805, 79], [1039, 72], [2316, 2041]], "atoms_Å": "Y 0.000 0.000 0.000; C -2.437 0.944 -0.265; C -1.570 2.011 -0.577; C -0.893 2.386 0.607; C -1.332 1.543 1.643; C -2.281 0.645 1.104; H -3.102 0.444 -0.953; H -1.471 2.485 -1.544; H -0.160 3.174 0.701; H -0.993 1.576 2.668; H -2.824 -0.112 1.652; C 0.105 -2.580 -0.434; C -1.032 -2.122 -1.137; C -0.587 -1.303 -2.194; C 0.824 -1.257 -2.144; C 1.252 -2.051 -1.061; H 0.100 -3.242 0.420; H -2.059 -2.369 -0.914; H -1.214 -0.814 -2.925; H 1.467 -0.725 -2.831; H 2.274 -2.206 -0.752; O 3.845 0.952 2.254; C 2.864 0.689 1.662; N 1.865 0.421 1.059"}}, {"species": "YCp2", "name": "bis(cyclopentadienyl)yttrium", "formula": "C10H10Y", "spin": "doublet", "⟨S²⟩_in_ωB97M-V": 0.751, "starts_relaxed": {"by the learned potential": 32, "by DFT, until clearly higher": 3}, "in_PBE0-D3(BJ)": {"bonds_to_the_centre": [{"ligand": "Cp", "count": 2, "binds": "by 5 of its 5 possible donor atoms", "distances_Å": {"Y–C": [2.611, 2.612, 2.614, 2.622, 2.627]}, "sum_of_those_bonds'_orders": 1.11, "ligand's_intrinsic_charge_e": -0.4}], "angles_degrees": {"Cp–Y–Cp": [136]}, "centre's_charge_e": {"intrinsic": 0.79, "Bader": 1.38}, "centre's_intrinsic_spin_population": 0.97, "dipole_moment_D": 0.14, "highest_filled_level_eV": -3.43, "orbital_gap_eV": 1.95, "zero_point_energy_kJ_per_mol": 439.0, "entropy_at_298_K_J_per_mol_K": 425, "strongest_harmonic_infrared_bands_[cm⁻¹,km/mol]": [[788, 168], [795, 180], [851, 52], [1038, 49], [3229, 101]], "atoms_Å": "Y 0.000 0.000 0.000; C 0.299 0.209 -2.585; C 0.656 -1.117 -2.268; C 1.850 -1.074 -1.516; C 2.226 0.276 -1.367; C 1.263 1.071 -2.023; H -0.562 0.514 -3.163; H 0.127 -2.008 -2.573; H 2.388 -1.929 -1.133; H 3.102 0.641 -0.851; H 1.276 2.148 -2.100; C -2.515 0.608 -0.362; C -2.476 -0.087 0.864; C -1.775 0.711 1.792; C -1.385 1.902 1.142; C -1.846 1.837 -0.189; H -2.990 0.266 -1.269; H -2.919 -1.052 1.060; H -1.582 0.462 2.825; H -0.852 2.728 1.589; H -1.716 2.599 -0.943"}}, {"species": "NCO", "name": "the neutral radical of the isocyanato ligand", "formula": "CNO", "smiles": "[N]=C=O", "spin": "doublet", "⟨S²⟩_in_ωB97M-V": 0.764}], "notes_on_the_results": {"doubts": ["The DFT code warned of YCp2 in CCSD(T) (large singles), so that method's value is less sure."]}, "run_times": ["search over shapes, conformers and spins, with the learned potential OrbMol-v2, 3 runs (3 to 24 atoms): 10 to 197 s each on 4 vCPUs (AMD EPYC).", "PBE0-D3(BJ) relaxations and vibrations, in the DFT code (24 atoms): 362 s on 16 vCPUs (AMD EPYC).", "single points in four functionals, with PBE0's charges and bond orders, in the DFT code (24 atoms): 151 s on 16 vCPUs (AMD EPYC).", "PBE0-D3(BJ) relaxations and vibrations, in the DFT code (21 atoms): 814 s on 8 vCPUs (AMD EPYC).", "single points in four functionals, with PBE0's charges and bond orders, in the DFT code (21 atoms): 491 s on 8 vCPUs (AMD EPYC).", "PBE0-D3(BJ) relaxations and vibrations, in the DFT code (3 atoms): 67 s on 4 vCPUs (Intel Xeon).", "single points in four functionals, with PBE0's charges and bond orders, in the DFT code (3 atoms): 20 s on 4 vCPUs (AMD EPYC).", "PBE0 single points without and with spin–orbit coupling, in the DFT code, 2 runs (21 to 24 atoms): 29 to 301 s each on 8 vCPUs (AMD EPYC).", "CCSD(T) in a triple-zeta basis, and MP2 in a quadruple-zeta one, in the DFT code, 2 runs (21 to 24 atoms): 47 to 146 s each on one H200.", "PBE0 single points without and with spin–orbit coupling, in the DFT code (3 atoms): 14 s on 4 vCPUs (AMD EPYC).", "CCSD(T) in a triple-zeta basis, and MP2 in a quadruple-zeta one, in the DFT code (3 atoms): 20 s on 4 vCPUs (AMD EPYC).", "PBE0-D3(BJ) single points of the two unrelaxed fragments, in the DFT code (21 atoms): 31 s on 8 vCPUs (AMD EPYC)."]}